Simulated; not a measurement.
{"formula": "Ca3TiNb3N8", "space_group": "R-3m", "property": "Bader charges", "method": {"name": "r²SCAN, with Bader's analysis of the density", "program": "our DFT code", "known_error": "In our tests on over 100 crystals, our DFT code's and VASP's mean charges of an element differed by 0.01 e in the median, and by about 0.3 e at most, in perchlorates, where our DFT code's match a calculation with all the electrons."}, "notes": ["Sites are numbered by element in the order of the structure's list, and are given only where an element's atoms differ by 0.05 e or more.", "A Bader charge is not an oxidation state: in a salt it's usually smaller, and in an alloy it also counts how the atoms share the space.", "Our own script averages the atoms' charges, and gives any maximum of the density on a bond between two like atoms of a non-metal or metalloid to those atoms.", "Electrons between the atoms, as in an electride, count as an atom's unless the density has a maximum there."], "values": {"mean_charges_e": {"Ca": 1.43, "Ti": 2.03, "Nb": 2.35, "N": -1.67}, "charges_of_unlike_sites_e": {"N1": -1.74, "N2": -1.65}, "mean_basin_volumes_Å3": {"Ca": 11.6, "Ti": 7.4, "Nb": 10.1, "N": 14.4}}, "structure": {"cell": {"a": 6.23, "c": 16.746}, "sites": [["Ca", "9d", 0.5, 0, 0.5], ["Ti", "3a", 0, 0, 0], ["Nb", "9e", 0.5, 0, 0], ["N", "6c", 0, 0, 0.2615], ["N", "18h", 0.1649, 0.8351, 0.0659]], "relaxed_in": "r²SCAN", "starting_structure": "a calculated one from the Alexandria database"}, "ground_state": {"method": "r²SCAN", "program": "our DFT code", "energy_above_hull_meV_per_atom": 41, "magnetic_order": "none"}, "run_times": {"this_property": ["Our DFT code, r²SCAN single point with Bader charges (15 atoms, 448 k-points): 30 s on 4 vCPUs (AMD EPYC)."]}}